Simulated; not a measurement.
{"formula": "ZnCoF5", "space_group": "C2/c", "property": "electronic permittivity and Born charges", "method": {"name": "HSE06 perturbation theory, with the ions held, on the structure from r²SCAN+U (U = 2.3 eV on Co), in its magnetic order", "program": "dft", "known_error": "In our tests of HSE06 on 15 magnetic insulators, beside four in which it gave no value or didn't finish, the electronic permittivity was typically 6% from the measured one, and no crystal's mean error was much over 10%, except in two compounds of Eu, whose values were 20 and 51% too high."}, "notes": ["The indices and the reflectance, at normal incidence, hold well below the gap and above the vibrations, and the polarisability is by Clausius and Mossotti's relation. A single permittivity is a mean over directions, and the single index and the reflectance follow from the mean electronic permittivity. The principal indices are listed lowest first, and the birefringence is their spread.", "Tensors have x along a and y in the plane of a and b, and a Born tensor is that of the atom at its site's listed position, with a row for each direction of the field. An element's sites are numbered in the structure's order.", "The structure's stability wasn't tested in HSE06.", "The remaining notes are on the crystal's structure and ground state.", "In our tests on five chlorides and bromides, the gap in r²SCAN with a U was up to 1.5 eV too narrow. We have tested no fluoride, whose gap may be several eV too narrow.", "r²SCAN+U can choose the wrong magnetic order, or give one to a crystal that really has none."], "values": {"electronic_permittivity": 2.58, "refractive_index": 1.61, "principal_refractive_indices": [1.546, 1.596, 1.673], "birefringence": 0.127, "reflectance_below_the_gap": 0.054, "electronic_polarisability_Å3_per_formula_unit": 6.98, "electronic_permittivity_tensor": [[2.71, 0, 0.17], [0, 2.55, 0], [0.17, 0, 2.48]], "born_charges_e": [{"site": "Zn", "mean": 2.59, "tensor": [[2.75, 0, 0.14], [0, 2.62, 0], [0.25, 0, 2.39]]}, {"site": "Co", "mean": 3.41, "tensor": [[3.65, -0.26, 0.37], [-0.06, 3.3, 0.14], [0.29, 0.12, 3.27]]}, {"site": "F1", "mean": -1.19, "tensor": [[-0.85, 0, 0.52], [0, -1.09, 0], [0.5, 0, -1.64]]}, {"site": "F2", "mean": -1.19, "tensor": [[-0.79, -0.24, 0.17], [-0.15, -1.74, 0.23], [0.16, 0.29, -1.03]]}, {"site": "F3", "mean": -1.21, "tensor": [[-1.98, -0.15, -0.68], [-0.07, -0.67, -0.04], [-0.69, -0.07, -0.98]]}]}, "structure": {"cell": {"a": 8.427, "b": 6.114, "c": 7.343, "beta": 116.22}, "sites": [["Zn", "4e", 0, 0.4689, 0.25], ["Co", "4a", 0, 0, 0], ["F", "4e", 0, 0.1224, 0.25], ["F", "8f", 0.0297, 0.3057, 0.9587], ["F", "8f", 0.2399, 0.0445, 0.6351]], "relaxed_in": "r²SCAN+U (U = 2.3 eV on Co)", "starting_structure": "a calculated one from the Materials Project"}, "ground_state": {"method": "r²SCAN+U", "program": "dft", "energy_above_hull_meV_per_atom": 33, "magnetic_order": "antiferromagnetic"}, "run_times": {"this_property": ["HSE06 single point (28 atoms, 16 k-points, spin-polarised): 6.1 min on 16 vCPUs (Intel Xeon).", "HSE06 DFPT permittivity and Born charges with their ground state (28 atoms, 16 k-points, further k-points of its own for the field's response, spin-polarised): 5.8 min on 32 vCPUs (AMD EPYC).", "Together these used 4.7 vCPU-hours."]}}